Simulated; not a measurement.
{"formula": "Y3AuGa3", "space_group": "C2/m", "property": "Mössbauer parameters", "of": {"nucleus": "197Au"}, "method": {"name": "r²SCAN", "program": "dft", "known_error": "Those of linear gold(I) were 11 to 38% too small, and those of square-planar gold(III) up to 1.9 mm/s off, most of all where the measured one is near zero."}, "notes": ["Spin–orbit coupling is left out, which can move the gradients at and beside Au. In our tests it moved some heavy elements' by next to nothing, and Bi's in Bi₂Se₃ by over half.", "The line was fitted to shifts from −1.47 to +2.45 mm/s, so one outside that range may be further off."], "values": {"sites": {"Au": {"isomer_shift_mm_per_s": null, "quadrupole_splitting_mm_per_s": 2.34, "Vzz_1e21_V_per_m2": 21.9, "asymmetry": 0.2, "Vzz_axis": "at 86° to its shortest bond (to Ga)"}}}, "structure": {"cell": {"a": 10.675, "b": 4.394, "c": 14.291, "beta": 110.1}, "sites": [["Y", "4i", 0.0399, 0, 0.3814], ["Y", "4i", 0.1038, 0, 0.9243], ["Y", "4i", 0.2393, 0, 0.2269], ["Au", "4i", 0.2496, 0, 0.6136], ["Ga", "4i", 0.3713, 0, 0.4598], ["Ga", "4i", 0.3909, 0, 0.9251], ["Ga", "4i", 0.4736, 0, 0.7735]], "relaxed_in": "r²SCAN", "starting_structure": "a calculated one from the Alexandria database"}, "ground_state": {"method": "r²SCAN", "program": "dft", "energy_above_hull_meV_per_atom": 14, "magnetic_order": "none"}, "notes_on_the_results": {"notes": ["The parameters are for atoms at rest. Velocities are for the γ ray of 77.3 keV. The splitting has the sign of eQVzz, for the ground level's tabulated quadrupole moment Q of +547 mb (Stone, IAEA, INDC(NDS)-0833, 2021).", "At Au the isomer shift comes out as +4.51 mm/s.", "By Löwdin's projections in the DFT code, Au's d orbitals hold 9.51 electrons, and dxy + dx²−y² − (dxz + dyz)/2 − dz² is −0.03, with z along the axis of Vzz. These counts move charge from anions to cations, so they compare only between sites with like neighbours, and to about 0.03 electron. A positive imbalance makes Vzz more positive, but uneven p orbitals, which aren't counted, often outweigh it.", "The isomer shift is against a source in Pt, from the density at the nucleus by a straight line that is fitted to the measured shifts of 12 sites. It misses those by nearly a fifth of their range, so the shift isn't given as a value."]}, "run_times": {"this_property": ["r²SCAN single point with electric field gradients (14 atoms, 735 k-points): 44 s on 16 vCPUs (Intel Xeon).", "r²SCAN single point with electric field gradients on a coarser k-mesh as a check (14 atoms, 288 k-points): 3.2 min on 4 vCPUs (Intel Xeon).", "r²SCAN single point (14 atoms, 288 k-points): 25 s on 16 vCPUs (AMD EPYC).", "Together these used 31 vCPU-minutes."]}}